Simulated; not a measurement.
{"formula": "SrTiO3", "space_group": "Pm-3m", "property": "a dopant's or impurity's charge states, levels and formation energy", "of": {"defect": "Rh on Ti's site"}, "series": ["Guests on Ti's site in SrTiO3 (Pm-3m)", "Rh on Ti's site in different crystals"], "results": {"r²SCAN": {"method": {"name": "r²SCAN supercell at one k-point, searched from several starting structures in PBEsol, corrected for its size, and set against HSE06's band edges, with the energies of the states that are stable or nearly so from a larger supercell of 130 atoms", "program": "VASP 6.6.1 for the supercells and the alignment of the band edges, and our DFT code for the host's permittivities, gap in HSE06 and competing phases, with our own scripts for the search, the relaxations and the size correction", "known_error": "As it's run here, against 33 measured levels of 4d and 5d metals on a site (21 in Si or Ge), this method was 0.18 eV off on average, or 14% of the gap (35% at worst), and mostly too high, where guessing mid-gap is 26% off. Any that it didn't find in the gap (5) count as at its edge. That passed our mark. The tests of the method as it's run here weren't blind: the calculation, and our rules for which values count, were refined after results on those cases had been seen, though nothing was fitted to them. Formation energies were checked only for 8 interstitial 3d metals in Si, and were 0.43 eV (16%) from measured ones on average, and mostly too low.", "formation_energies": "They are VASP's, all raised by 0.02 eV, which is our DFT code's difference from it on single points at a charge of −1, each with its own elements. That is because VASP's PAW files here are lighter."}, "values": {"host_band_gap_in_HSE06_eV": 3.33, "stable_charges": [2, 1, 0, -1], "further_charges_may_be_stable": true, "transition_levels": [{"charges": "+2/+1", "above_valence_band_eV": 0.9, "below_conduction_band_eV": 2.43}, {"charges": "+1/0", "above_valence_band_eV": 1.19, "below_conduction_band_eV": 2.14}, {"charges": "0/-1", "above_valence_band_eV": 1.44, "below_conduction_band_eV": 1.89}], "formation_energy_with_fermi_level_at_valence_band_top_eV": {"+2": -2.07, "+1": -1.17, "0": 0.03, "-1": 1.47}, "formation_energy_with_fermi_level_in_mid_gap_eV": -0.2, "growth_for_these_energies": {"favours_the_defect": "most", "chemical_potentials_from_elements_at_0_K_eV": {"Rh": -0.58, "Ti": -8.49}, "in_equilibrium_with": ["solid Sr₃RhTi₂O₉ from Alexandria"]}, "unpaired_electrons": {"+2": 3, "+1": 2, "0": 1, "-1": 0}, "capture_of_a_carrier": {"charge_before": 0, "captures": "electron", "zero_phonon_line_eV": 1.89, "relaxation_energy_eV": 0.64, "mean_phonon_energy_meV": 83, "huang_rhys_factor": 7.7, "classical_barrier_to_nonradiative_capture_eV": 0.6, "emission_peak_if_radiative_eV": 1.25, "emission_width_at_300_K_eV": 0.57}}, "bader_charges": {"method": "Bader's partition of r²SCAN's density in our DFT code, on VASP's structures and spins, in units of e. They are usually much smaller than formal charges.", "by_the_cell's_charge": {"+2": {"guest": 2.0, "atom_that_it_replaces": 2.34, "nearest_neighbours": [{"element": "O", "count": 6, "mean_charge": -1.12, "in_the_perfect_crystal": -1.32}]}, "+1": {"guest": 1.86, "atom_that_it_replaces": 2.34, "nearest_neighbours": [{"element": "O", "count": 6, "mean_charge": -1.17, "in_the_perfect_crystal": -1.32}]}, "0": {"guest": 1.68, "atom_that_it_replaces": 2.34, "nearest_neighbours": [{"element": "O", "count": 6, "mean_charge": -1.21, "in_the_perfect_crystal": -1.32}]}, "−1": {"guest": 1.45, "atom_that_it_replaces": 2.34, "nearest_neighbours": [{"element": "O", "count": 6, "mean_charge": -1.24, "in_the_perfect_crystal": -1.32}]}}}, "second_code": {"method": "Our DFT code repeated the stable states in r²SCAN as single points on VASP's structures and spins, with its own PAW files and its own energies of the elements. It then searched each for a lower electronic state, with the spin free and the atoms held. The structures, the band edges, any change in a larger supercell and any hydrogen-like estimate are taken from the first calculation, so those aren't checked.", "levels_above_valence_band": {"(+2/+1)": {"VASP_eV": 0.9, "dft_eV": 0.93, "difference_as_percent_of_the_gap": 1.0}, "(+1/0)": {"VASP_eV": 1.19, "dft_eV": 1.21, "difference_as_percent_of_the_gap": 0.4}, "(0/−1)": {"VASP_eV": 1.44, "dft_eV": 1.46, "difference_as_percent_of_the_gap": 0.4}}, "formation_energy_from_the_elements_in_mid_gap": {"VASP_eV": 7.7, "dft_eV": 7.71, "difference_as_percent": 0.2}, "search_by_charge": {"+2": "It found no state more than 0.05 eV lower.", "+1": "It found no state more than 0.05 eV lower.", "0": "It found no state more than 0.05 eV lower.", "−1": "It found no state more than 0.05 eV lower."}}, "g0w0": {"method": "Our DFT code ran G₀W₀ from r²SCAN, without spin–orbit coupling, on the host's own cell, with a k-mesh of 4×4×4, and on the defect's closed shells, with the supercell's 60 sites and one k-point. A closed shell's quasiparticle gives the level with the atoms held, and our own code corrects that for the cell's size, taking its charge as a point. VASP's energy of the relaxation that follows is added where an electron leaves, and subtracted where one arrives. A level that takes several electrons at once is the mean of its steps. These levels weren't converged in the cell's size or checked against measurements, and a d or f level can depend strongly on the functional from which G₀W₀ starts.", "host's_gap_eV": 3.41, "levels": {"(0/−1)": {"r²SCAN's_level_as_percent_of_HSE06's_gap": 43, "G₀W₀'s_level_above_its_valence_band_eV": 1.28, "as_percent_of_its_gap": 38, "steps": [{"from_charge": -1, "to_charge": 0, "G₀W₀'s_level_with_the_atoms_held_eV": 0.67, "r²SCAN's_relaxation_energy_eV": 0.64, "change_in_a_larger_supercell_eV": -0.03}]}}}}, "HSE06": {"method": {"name": "HSE06 supercell at one k-point, with the atoms relaxed from where r²SCAN left them after a search in PBEsol, and corrected for its size, with r²SCAN's changes of energy in a larger supercell of 130 atoms", "program": "Our DFT code, after the semilocal runs in VASP 6.6.1, with our own scripts for the search, the relaxations and the size correction", "known_error": "As it's run here, against 33 measured levels of 4d and 5d metals on a site (21 in Si or Ge), this method was 0.12 eV off on average, or 10% of the gap (32% at worst), and mostly too high, where guessing mid-gap is 26% off. Any that it didn't find in the gap (6) count as at its edge. That passed our mark. The tests of the method as it's run here weren't blind: the calculation, and our rules for which values count, were refined after results on those cases had been seen, though nothing was fitted to them."}, "values": {"host_band_gap_eV": 3.33, "stable_charges": [2, 1, 0, -1], "transition_levels": [{"charges": "+2/+1", "above_valence_band_eV": 0.55, "below_conduction_band_eV": 2.79}, {"charges": "+1/0", "above_valence_band_eV": 0.94, "below_conduction_band_eV": 2.39}, {"charges": "0/-1", "above_valence_band_eV": 1.19, "below_conduction_band_eV": 2.14}], "capture_of_a_carrier": {"charge_before": 0, "captures": "electron", "zero_phonon_line_eV": 2.14, "relaxation_energy_eV": 0.85, "mean_phonon_energy_meV": 88, "huang_rhys_factor": 9.8, "classical_barrier_to_nonradiative_capture_eV": 0.48, "emission_peak_if_radiative_eV": 1.29, "emission_width_at_300_K_eV": 0.67}}}, "DD-RSH-CAM": {"method": {"name": "DD-RSH-CAM supercell at one k-point, with the atoms relaxed from where r²SCAN left them after a search in PBEsol, and corrected for its size, with r²SCAN's changes of energy in a larger supercell of 130 atoms", "program": "Our DFT code, after the semilocal runs in VASP 6.6.1, with our own scripts for the search, the relaxations and the size correction", "known_error": "As it's run here, against 31 measured levels of 4d and 5d metals on a site (21 in Si or Ge), this method was 0.17 eV off on average, or 13% of the gap (32% at worst), and mostly too high, where guessing mid-gap is 25% off. Any that it didn't find in the gap (6) count as at its edge. That passed our mark. It gave no value for 2 more. The tests of the method as it's run here weren't blind: the calculation, and our rules for which values count, were refined after results on those cases had been seen, though nothing was fitted to them."}, "values": {"host_band_gap_eV": 4.27, "stable_charges": [3, 2, 1, 0, -1], "further_charges_may_be_stable": true, "transition_levels": [{"charges": "+3/+2", "above_valence_band_eV": 0.7, "below_conduction_band_eV": 3.57}, {"charges": "+2/+1", "above_valence_band_eV": 0.79, "below_conduction_band_eV": 3.48}, {"charges": "+1/0", "above_valence_band_eV": 1.26, "below_conduction_band_eV": 3.01}, {"charges": "0/-1", "above_valence_band_eV": 1.53, "below_conduction_band_eV": 2.74}], "capture_of_a_carrier": {"charge_before": 0, "captures": "electron", "zero_phonon_line_eV": 2.74, "relaxation_energy_eV": 0.94, "mean_phonon_energy_meV": 90, "huang_rhys_factor": 10.5, "classical_barrier_to_nonradiative_capture_eV": 0.86, "emission_peak_if_radiative_eV": 1.8, "emission_width_at_300_K_eV": 0.71}}}}, "agreement": "The functionals r²SCAN, HSE06 and DD-RSH-CAM agree that this defect can turn positive (a donor level) or negative (an acceptor level), but not on its charges: in r²SCAN and HSE06 it is stable at a charge of +2, +1, 0 and −1; in DD-RSH-CAM at +3, +2, +1, 0 and −1. A level counts here however deep it is, and needn't dope the crystal. Further charges may be stable in r²SCAN and DD-RSH-CAM. Of the levels that can be compared, (+2/+1) differs most: r²SCAN, HSE06 and DD-RSH-CAM put it 27%, 17% and 19% of the way up their gaps, and differ by 10% of the gap. These results aren't independent: the hybrids start from r²SCAN's structures and spins, or from each other's, and try no other charge, and r²SCAN takes HSE06's band edges. At a charge of +3 their spins differ, with a net moment of 0 μB in r²SCAN, 0 μB in HSE06 and 4 μB in DD-RSH-CAM.", "formation_energy_from_the_elements_in_mid_gap": {"about": "The guest comes from its element at 0 K, and any atom that it replaces returns to its own, so no compound limits their chemical potentials. The Fermi level is in the middle of HSE06's gap, and each method has its own lowest charge there. The elements have r²SCAN's structures and magnetic orders in each method, but for weak moments and moves worth under 0.05 eV, and any change that r²SCAN found in a larger supercell is added in each. Unless it's noted otherwise, the r²SCAN and rev-vdW-DF2 values are VASP's, shifted by our DFT code's difference from it on single points in r²SCAN. The HSE06 value comes from the same code and supercells as its levels, with no dispersion forces. The rev-vdW-DF2 value comes from single points in VASP on r²SCAN's structures and spins, at each charge within 0.5 eV of the lowest in r²SCAN. HSE06's and rev-vdW-DF2's formation energies haven't been checked against measurements. HSE06's value rests on elemental Rh and Ti, and a hybrid is poorly suited to a metal with partly filled d bands.", "r²SCAN": {"program": "VASP, shifted towards our DFT code", "charge": -1, "energy_eV": 7.71}, "HSE06": {"program": "our DFT code", "charge": -1, "energy_eV": 7.37, "by_charge_with_fermi_level_at_valence_band_top_eV": {"+2": 6.36, "+1": 6.9, "0": 7.84, "−1": 9.04}}, "rev-vdW-DF2": {"program": "VASP, shifted towards our DFT code", "charge": -1, "energy_eV": 7.48}, "agreement": {"on_the_sign": "they agree", "spread_eV": 0.34, "spread_as_percent_of_the_mean_size": 5}}, "explaining_quantities": {"about": "These are for the first supercell, and the charges that came out stable, except those whose energy is only an estimate. Each functional relaxes from the last one's structure, and stops once it's predicted to gain under 8 meV more (16 in r²SCAN, after its first step), so distances may be a few hundredths of an Å off its own minimum, or still the last one's. One k-point can split bonds that should be equal, by as much as 6% for a soft centre in a narrow gap, and so a splitting of that size doesn't show a real distortion. A guest's move off its site may be false too. Orbitals are Kohn–Sham ones at the supercell's one k-point, which misses the band edges, and count from that functional's own valence-band top with no correction for the cell's charge, so they aren't transition levels. The nearest atoms needn't all be bonded.", "host_band_edges_on_r²SCAN's_structure_with_the_mean_potentials_aligned": {"r²SCAN": {"valence_band_top_eV": 0.0, "conduction_band_bottom_eV": 2.24}, "HSE06": {"valence_band_top_eV": -0.7, "conduction_band_bottom_eV": 2.63}}, "r²SCAN": {"moments_and_shares": "within VASP's atomic spheres", "nearest_atoms_of_the_replaced_atom_Å": {"O": [1.95, 1.95, 1.95, 1.95, 1.95, 1.95]}, "by_charge": {"+2": {"no_atom_moved_in_this_functional": true, "nearest_atoms_Å": {"O": [1.92, 1.92, 1.92, 1.92, 1.92, 1.92]}, "guest_off_its_site_Å": 0.0, "largest_move_of_a_host_atom_Å": 0.06, "the_cell's_moment_μB": 3, "moment_on_the_guest_μB": 1.42, "highest_filled_orbital": {"eV": -0.15, "percent_on_the_guest": 0}, "lowest_empty_orbital": {"eV": 0.38, "percent_on_the_guest": 50}}, "+1": {"nearest_atoms_Å": {"O": [1.93, 1.93, 1.94, 1.94, 1.96, 1.96]}, "guest_off_its_site_Å": 0.0, "largest_move_of_a_host_atom_Å": 0.05, "the_cell's_moment_μB": 2, "moment_on_the_guest_μB": 1.12, "highest_filled_orbital": {"eV": 0.36, "percent_on_the_guest": 50}, "lowest_empty_orbital": {"eV": 0.66, "percent_on_the_guest": 56}}, "0": {"nearest_atoms_Å": {"O": [1.96, 1.96, 1.96, 1.96, 2.01, 2.01]}, "guest_off_its_site_Å": 0.0, "largest_move_of_a_host_atom_Å": 0.05, "the_cell's_moment_μB": 1, "moment_on_the_guest_μB": 0.62, "highest_filled_orbital": {"eV": 0.44, "percent_on_the_guest": 56}, "lowest_empty_orbital": {"eV": 0.89, "percent_on_the_guest": 61}}, "-1": {"nearest_atoms_Å": {"O": [2.01, 2.01, 2.01, 2.01, 2.01, 2.01]}, "guest_off_its_site_Å": 0.0, "largest_move_of_a_host_atom_Å": 0.06, "the_cell's_moment_μB": 0, "highest_filled_orbital": {"eV": 0.65, "percent_on_the_guest": 62}, "lowest_empty_orbital": {"eV": 2.78, "percent_on_the_guest": 1}}}}, "HSE06": {"moments_and_shares": "Hirshfeld's and Voronoi's, in our DFT code", "nearest_atoms_of_the_replaced_atom_Å": {"O": [1.95, 1.95, 1.95, 1.95, 1.95, 1.95]}, "by_charge": {"+2": {"nearest_atoms_Å": {"O": [1.9, 1.9, 1.9, 1.9, 1.91, 1.91]}, "guest_off_its_site_Å": 0.0, "largest_move_of_a_host_atom_Å": 0.09, "the_cell's_moment_μB": 3, "moment_on_the_guest_μB": 1.49, "highest_filled_orbital": {"eV": -0.08, "percent_on_the_guest": 0}, "lowest_empty_orbital": {"eV": 1.38, "percent_on_the_guest": 44}}, "+1": {"nearest_atoms_Å": {"O": [1.86, 1.86, 1.97, 1.97, 1.97, 1.97]}, "guest_off_its_site_Å": 0.0, "largest_move_of_a_host_atom_Å": 0.1, "the_cell's_moment_μB": 2, "moment_on_the_guest_μB": 1.11, "highest_filled_orbital": {"eV": -0.04, "percent_on_the_guest": 30}, "lowest_empty_orbital": {"eV": 1.79, "percent_on_the_guest": 49}}, "0": {"nearest_atoms_Å": {"O": [1.95, 1.95, 1.95, 1.95, 2.0, 2.0]}, "guest_off_its_site_Å": 0.0, "largest_move_of_a_host_atom_Å": 0.05, "the_cell's_moment_μB": 1, "moment_on_the_guest_μB": 0.64, "highest_filled_orbital": {"eV": 0.22, "percent_on_the_guest": 41}, "lowest_empty_orbital": {"eV": 2.1, "percent_on_the_guest": 54}}, "-1": {"nearest_atoms_Å": {"O": [2.0, 2.01, 2.0, 2.01, 2.01, 2.01]}, "guest_off_its_site_Å": 0.0, "largest_move_of_a_host_atom_Å": 0.06, "the_cell's_moment_μB": 0, "highest_filled_orbital": {"eV": 0.43, "percent_on_the_guest": 50}, "lowest_empty_orbital": {"eV": 3.88, "percent_on_the_guest": 1}}}}, "DD-RSH-CAM": {"moments_and_shares": "Hirshfeld's and Voronoi's, in our DFT code", "nearest_atoms_of_the_replaced_atom_Å": {"O": [1.95, 1.95, 1.95, 1.95, 1.95, 1.95]}, "by_charge": {"+3": {"nearest_atoms_Å": {"O": [1.83, 1.84, 1.9, 1.92, 1.93, 1.94]}, "guest_off_its_site_Å": 0.05, "largest_move_of_a_host_atom_Å": 0.16, "the_cell's_moment_μB": 4, "moment_on_the_guest_μB": 1.32, "highest_filled_orbital": {"eV": -0.13, "percent_on_the_guest": 1}, "lowest_empty_orbital": {"eV": 2.28, "percent_on_the_guest": 12}}, "+2": {"nearest_atoms_Å": {"O": [1.88, 1.88, 1.89, 1.89, 1.9, 1.9]}, "guest_off_its_site_Å": 0.0, "largest_move_of_a_host_atom_Å": 0.1, "the_cell's_moment_μB": 3, "moment_on_the_guest_μB": 1.6, "highest_filled_orbital": {"eV": -0.03, "percent_on_the_guest": 0}, "lowest_empty_orbital": {"eV": 2.17, "percent_on_the_guest": 46}}, "+1": {"nearest_atoms_Å": {"O": [1.84, 1.84, 1.96, 1.96, 1.96, 1.97]}, "guest_off_its_site_Å": 0.0, "largest_move_of_a_host_atom_Å": 0.11, "the_cell's_moment_μB": 2, "moment_on_the_guest_μB": 1.19, "highest_filled_orbital": {"eV": -0.12, "percent_on_the_guest": 5}, "lowest_empty_orbital": {"eV": 2.75, "percent_on_the_guest": 50}}, "0": {"nearest_atoms_Å": {"O": [1.95, 1.95, 1.95, 1.95, 2.0, 2.0]}, "guest_off_its_site_Å": 0.0, "largest_move_of_a_host_atom_Å": 0.05, "the_cell's_moment_μB": 1, "moment_on_the_guest_μB": 0.69, "highest_filled_orbital": {"eV": 0.03, "percent_on_the_guest": 35}, "lowest_empty_orbital": {"eV": 3.04, "percent_on_the_guest": 57}}, "-1": {"nearest_atoms_Å": {"O": [2.02, 2.02, 2.02, 2.02, 2.02, 2.02]}, "guest_off_its_site_Å": 0.0, "largest_move_of_a_host_atom_Å": 0.06, "the_cell's_moment_μB": 0, "highest_filled_orbital": {"eV": 0.25, "percent_on_the_guest": 45}, "lowest_empty_orbital": {"eV": 4.85, "percent_on_the_guest": 0}}}}}, "structure": {"host": {"relaxed_in": "r²SCAN", "relaxed_by": "our DFT code", "cell": {"a": 3.907}, "sites": [["Sr", "1a", 0, 0, 0], ["Ti", "1b", 0.5, 0.5, 0.5], ["O", "3c", 0, 0.5, 0.5]], "starting_structure": "a measured one from the Crystallography Open Database"}, "defect_in_r²SCAN": {"supercell_vectors_Å": [[3.907, 7.813, 3.907], [3.907, 3.907, -7.813], [-3.907, 7.813, -3.907]], "the_16_nearest_atoms_from_the_guest_by_charge_Å": {"+2": [["O", -1.92, 0.0, 0.0], ["O", 1.92, 0.0, 0.0], ["O", 0.01, -1.92, 0.0], ["O", 0.0, 1.92, 0.0], ["O", 0.0, 0.0, -1.92], ["O", 0.0, 0.0, 1.92], ["Sr", -1.96, -1.95, -1.96], ["Sr", 1.96, -1.96, 1.96], ["Sr", 1.96, 1.95, 1.96], ["Sr", -1.96, 1.96, -1.96], ["Sr", 1.96, -1.95, -1.96], ["Sr", -1.96, 1.95, 1.96], ["Sr", 1.96, 1.96, -1.97], ["Sr", -1.96, -1.96, 1.97], ["Ti", -0.01, 3.95, -0.01], ["Ti", 0.01, -3.95, 0.01]], "+1": [["O", 0.02, 0.0, -1.93], ["O", -0.02, 0.01, 1.93], ["O", -1.94, -0.01, 0.02], ["O", 1.94, 0.01, -0.02], ["O", 0.01, -1.96, 0.0], ["O", -0.01, 1.96, 0.0], ["Sr", -1.96, -1.95, -1.95], ["Sr", 1.96, 1.95, 1.95], ["Sr", 1.96, -1.95, 1.95], ["Sr", -1.96, 1.95, -1.95], ["Sr", 1.97, -1.95, -1.96], ["Sr", -1.97, 1.95, 1.96], ["Sr", -1.96, -1.95, 1.96], ["Sr", 1.96, 1.95, -1.96], ["Ti", -0.01, 3.94, -0.01], ["Ti", 0.01, -3.93, 0.01]], "0": [["O", -1.96, -0.02, 0.0], ["O", 0.0, -0.01, -1.96], ["O", 0.0, 0.01, 1.96], ["O", 1.96, 0.02, 0.0], ["O", 0.01, -2.01, 0.0], ["O", -0.01, 2.01, 0.0], ["Sr", -1.95, -1.94, -1.95], ["Sr", 1.95, -1.95, -1.95], ["Sr", 1.95, 1.95, -1.95], ["Sr", -1.95, 1.95, 1.95], ["Sr", -1.95, -1.95, 1.95], ["Sr", -1.95, 1.95, -1.95], ["Sr", 1.96, 1.94, 1.95], ["Sr", 1.96, -1.94, 1.95], ["Ti", 0.0, -3.9, 0.0], ["Ti", 0.0, 3.9, 0.0]], "-1": [["O", 0.0, 2.01, 0.0], ["O", 2.01, 0.01, -0.01], ["O", -0.01, 0.0, 2.01], ["O", -2.01, -0.01, 0.01], ["O", 0.0, -2.01, -0.01], ["O", 0.01, -0.01, -2.01], ["Sr", 1.95, 1.94, 1.95], ["Sr", 1.95, 1.95, -1.94], ["Sr", -1.95, 1.94, -1.95], ["Sr", -1.95, 1.95, 1.95], ["Sr", 1.94, -1.95, -1.95], ["Sr", -1.95, -1.95, -1.95], ["Sr", 1.95, -1.95, 1.95], ["Sr", -1.95, -1.95, 1.94], ["Ti", 3.89, -0.01, -0.01], ["Ti", 0.0, 3.89, 0.0]]}}}, "notes": {"on all the methods": ["The perfect crystal gains by a distortion that a defect or a carrier set off in another calculation, so it is probably unstable at 0 K. These numbers count from the undistorted form, and a state whose cell has taken up that distortion comes out too low.", "Charges from +3 to −3 were calculated, in a supercell of 60 atoms whose images lie 9.6 Å apart. There, at one mean-value k-point, away from Γ, VASP relaxed 59 defect structures with PBEsol, and then, with r²SCAN, the best at each charge that the defect held. A relaxation stops, often at its first step in the second functional, once it is predicted to gain under 4 meV more in the first or 8 meV in the second (16 after its first step), and that gain is counted. One that runs out of steps may have up to 50 meV left. The size correction (after Kumagai and Oba) uses a static permittivity taken as over 200. In our DFT code's perturbation theory with r²SCAN a polar vibration is imaginary, at 91i cm⁻¹, so the crystal has no static permittivity of its own, and that vibration is taken as real and very soft. Of the structures in PBEsol, 36 began from random distortions, at charges of +3, +2, +1, 0 and −1. Where PBEsol left other forms near the best there, the lowest few were relaxed in r²SCAN too. That stage found no clearly lower state that is counted. Since the first supercell's size can decide between close structures, three more of them, at charges of +1, 0 and −1, were relaxed in r²SCAN in a larger one too. No clearly lower state came of that.", "Only the nearest neighbours are listed, so longer bonds may be left out.", "Every value leaves out spin–orbit coupling, which in r²SCAN narrows the host's gap by 0.02 eV (1%).", "The host was relaxed with its symmetry kept. On a coarser k-mesh that both codes took, VASP's gap with the supercell's PAW files differs from our DFT code's in HSE06 by −0.077 eV (−2.3%), and in DD-RSH-CAM by −0.089 eV (−2.1%). The conduction-band bottom is set by our DFT code's gap, so depths below it from VASP's cells would change by as much against VASP's own.", "DD-RSH-CAM's share of exact exchange comes from the electronic permittivity in r²SCAN, and wasn't made self-consistent. Fitted to the screening in the random-phase approximation on r²SCAN's bands, its inverse range is 1.43 Å⁻¹.", "The search can still miss a lower structure. In 91 settled defects of a random sample, twelve further random starting structures at each charge that they held lowered the least energy at some Fermi level by over 0.1 eV in 11, in r²SCAN's first supercell. The median of those falls was 0.4 eV (17% of the gap), and the largest 1.9 eV. Counting unstable charges too, 27 of 424 states fell by over 0.1 eV. This record's values include no such further random structures.", "To scale any error here, 0.1 eV is 3% of this crystal's gap in HSE06. The tests and other runs of ours that the methods' notes cite mostly used earlier builds of the programs."], "on r²SCAN": ["Aligned by the mean electrostatic potential, HSE06's valence-band top lies 0.70 eV below r²SCAN's, and its conduction-band bottom 0.39 eV above r²SCAN's, whose gap is 2.24 eV with the supercell's settings. Unless it is said below, a deep level stays put while those edges move, so its depth changes by that edge's shift.", "With r²SCAN, VASP also relaxed the states that are stable or nearly so in a larger supercell, of 130 atoms whose images lie 12.4 Å apart, and corrected them likewise. That changed their energies by +0.26 eV at +3, +0.16 eV at +2, 0.00 eV at +1, −0.07 eV at 0 and −0.10 eV at −1. The results include those changes, while the structures and the relaxation that follows a capture are the first cell's. Any other charge takes the change of the nearest one that was repeated. Counting from the valence-band top, the first cell alone gave (+2/+1) at 1.06 eV; (+1/0) at 1.26 eV; (0/−1) at 1.47 eV. A still larger cell might move (+2/+1) by up to as much again, either way.", "At a charge of −1, it has 6 O at 2.01 Å, where Ti had 6 O at 1.95 Å. At a charge of 0, with one unpaired electron and 60% of the atoms' spin on one Rh, it has 6 O at 1.96 to 2.01 Å, where Ti had 6 O at 1.95 Å. At a charge of +1, with two unpaired electrons and 56% of the atoms' spin on one Rh, it has 6 O at 1.93 to 1.96 Å, where Ti had 6 O at 1.95 Å. At a charge of +2, with three unpaired electrons and 48% of the atoms' spin on one Rh, it has 6 O at 1.92 Å, where Ti had 6 O at 1.95 Å.", "At a charge of 0 the defect can capture an electron from the conduction-band bottom, which frees 1.89 eV. The atoms then move, by 0.8 amu^½ Å in mass-weighted distance, and give 0.64 eV to phonons, so the emission peaks at 1.25 eV. Of that relaxation, 0.37 eV is the correction for the cell's size, mostly for the ions' polarisation beyond it. The motion and its forces are only those within the cell. By the forces that set off that motion, the phonons' mean energy is 83 meV, and so the Huang–Rhys factor is 7.7. That makes the band 0.55 eV wide at half its height in the cold, and 0.57 eV at 300 K. The two states' parabolas cross 0.60 eV up, which is the classical barrier to capture without light. Any error in HSE06's gap passes into these energies. Stiff modes rule the phonons' mean energy, so the Huang–Rhys factor is a lower bound. This isn't the light of a transition within Rh's own d or f shells, which wasn't calculated. In our tests of an earlier version of this method in GaN, emission peaks were 0.15 to 0.9 eV too low, or 4 to 26% of its gap.", "Where Rh has a partly filled d or f shell, its levels are less sure, since r²SCAN misplaces such a shell. At a charge of +3 a state with four unpaired electrons lay lowest in PBEsol, but had some of its charge in a band. So the one that was kept, with no unpaired electrons, may be an excited state, and that charge more stable than it seems.", "No formation energy is given at a charge of +3, where the spin that lay lowest in PBEsol had some of its charge in a band, so that the one that was kept may be an excited state.", "O₂ is taken as no richer than at 1000 K and 1 bar, and all else is at 0 K. With the Fermi level less than 1.17 eV above the valence-band top, or less than 1.86 eV below the conduction-band bottom, its energy is below zero, so it would form until it had pushed the Fermi level back.", "In such a compound of Ti, HSE06's gap may be too wide as well as too narrow, and the levels' depths err with it. The edges' error also passes into the formation energies of charged states, and of those with a shallow or localised carrier.", "The chemical potentials rest on energies at 0 K in r²SCAN, by our DFT code, of the elements, the host and any competing phases, each relaxed within its symmetry and searched for lower magnetic states in small cells. Those phases were picked from lists of known and predicted crystals by earlier calculations and learned potentials' estimates, so one may have been missed. Unmeasured cells that seem to be only the host with a little of the guest weren't counted.", "The formation energy depends only on the difference between the two chemical potentials, and other pairs may give the same.", "The potentials depend on a compound of which our lists have no measured structure. If it isn't really so stable, the defect would usually cost less."], "on HSE06": ["Our DFT code then relaxed the perfect cell and six of the defect's structures in HSE06, on the same lattice. The perfect cell's atoms hardly moved. The valence-band top is the perfect cell's highest level, moved by HSE06's step from its k-point to the true top, and the gap of 3.3 eV is HSE06's by our DFT code.", "At each structure's end our DFT code searched for a lower electronic state, with the net spin free. The atoms were held in that search, so it can miss a state that is lower only once they have moved. At a charge of +3 it found a state 0.81 eV lower, with a net moment of 4.0 μB, which isn't counted, since a carrier is in a band or a wide orbital there, which gains too much by exchange with itself in so small a cell.", "With r²SCAN, VASP also relaxed the states that are stable or nearly so in a larger supercell, of 130 atoms whose images lie 12.4 Å apart, and corrected them likewise. That changed their energies by +0.26 eV at +3, +0.16 eV at +2, 0.00 eV at +1, −0.07 eV at 0 and −0.10 eV at −1. HSE06 wasn't run in that cell, and its energies at those charges are given the same changes. A still larger cell might move a level by up to as much again, either way. Any other charge takes the change of the nearest one that was repeated.", "As the Fermi level rises through the gap, the defect's charge goes from +2 to +1, then 0, then −1. (+2/+1) lies 0.55 eV above the valence-band top and 2.79 eV below the conduction-band bottom. (+1/0) lies 0.94 eV above the valence-band top and 2.39 eV below the conduction-band bottom. (0/−1) lies 1.19 eV above the valence-band top and 2.14 eV below the conduction-band bottom.", "Counting from the valence-band top, the study from r²SCAN's energies, in the same gap, has (+2/+1) at 0.90 eV; (+1/0) at 1.19 eV; (0/−1) at 1.44 eV.", "At a charge of −1, it has 6 O at 2.01 Å, where Ti had 6 O at 1.95 Å. At a charge of 0, with one unpaired electron and 61% of the atoms' spin on one Rh, it has 6 O at 1.95 to 2.00 Å, where Ti had 6 O at 1.95 Å. At a charge of +1, with two unpaired electrons and 55% of the atoms' spin on one Rh, it has 6 O at 1.86 to 1.97 Å, where Ti had 6 O at 1.95 Å. At a charge of +2, with three unpaired electrons and 49% of the atoms' spin on one Rh, it has 6 O at 1.90 Å, where Ti had 6 O at 1.95 Å.", "The defect's own relaxation in HSE06 gained 0.18 eV at +3, 0.10 eV at +2, 0.13 eV at +1, 0.01 eV at 0 and 0.00 eV at −1.", "At a charge of 0 the defect can capture an electron from the conduction-band bottom, which frees 2.14 eV. The atoms then move, by 1.0 amu^½ Å in mass-weighted distance, and give 0.85 eV to phonons, so the emission peaks at 1.29 eV. Of that relaxation, 0.42 eV is the correction for the cell's size, mostly for the ions' polarisation beyond it. The motion and its forces are only those within the cell. By the forces that set off that motion, the phonons' mean energy is 88 meV, and so the Huang–Rhys factor is 9.8. That makes the band 0.64 eV wide at half its height in the cold, and 0.67 eV at 300 K. The two states' parabolas cross 0.48 eV up, which is the classical barrier to capture without light. Any error in HSE06's gap passes into these energies. Stiff modes rule the phonons' mean energy, so the Huang–Rhys factor is a lower bound. This isn't the light of a transition within Rh's own d or f shells, which wasn't calculated. This hybrid's light, as it's calculated here, wasn't checked against measurement.", "Where Rh has a partly filled d or f shell, its levels are less sure, since its starting structures and spins come from semilocal functionals, and a hybrid too can misplace such a shell.", "These further numbers aren't settled. Another state at a charge of +3 isn't counted, since some of the charge is in a band. If it is counted, then by HSE06's own states, at +3, +2, +1, 0 and −1, (+3/+2) lies 0.02 eV above the valence-band top. The energy of so spread a hole depends on the cell. At its one k-point, the perfect crystal's highest filled level lies 0.17 eV below the valence-band top, and the hole gains up to 0.18 eV by exchange with itself.", "In such a compound of Ti, HSE06's gap may be too wide as well as too narrow, and the levels' depths err with it.", "The search can miss holes that are trapped on separate anions, and the hybrid was given a further start for them only where its notes say so, on one choice of atoms. So a state with several holes may lie lower than any here, by some tenths of an eV or more, which would move or add levels on the valence band's side."], "on DD-RSH-CAM": ["Our DFT code then relaxed the perfect cell and six of the defect's structures in DD-RSH-CAM, on the same lattice. The perfect cell's atoms hardly moved. The valence-band top is the perfect cell's highest level, moved by DD-RSH-CAM's step from its k-point to the true top, and the gap of 4.3 eV is DD-RSH-CAM's by our DFT code. DD-RSH-CAM's share of exact exchange falls from 100% at short range to 18% at long range, which is the inverse of the crystal's electronic permittivity, and is half way between at 0.3 Å. Where a band edge is made of d levels whose shell isn't full, DD-RSH-CAM's gap can be far too wide: by 1 to 3 eV in the monoxides from MnO to NiO (Liu et al., 2020, J. Phys.: Condens. Matter 32, 015502). In our tests it is 0.7 eV too wide in TiO₂, whose shell is empty, and in LiCoO₂, whose cobalt has no moment, it is 6.5 eV where HSE06 gives 4.2.", "At each structure's end our DFT code searched for a lower electronic state, with the net spin free. The atoms were held in that search, so it can miss a state that is lower only once they have moved. At a charge of +3 the state that counts is that search's, with four unpaired electrons, and lies 1.89 eV below the state with no net spin from which the search began, which is part of its gain on relaxing.", "With r²SCAN, VASP also relaxed the states that are stable or nearly so in a larger supercell, of 130 atoms whose images lie 12.4 Å apart, and corrected them likewise. That changed their energies by +0.26 eV at +3, +0.16 eV at +2, 0.00 eV at +1, −0.07 eV at 0 and −0.10 eV at −1. DD-RSH-CAM wasn't run in that cell, and its energies at those charges are given the same changes. A still larger cell might move a level by up to as much again, either way. Any other charge takes the change of the nearest one that was repeated.", "As the Fermi level rises through the gap, the defect's charge goes from +3 to +2, then +1, then 0, then −1. (+3/+2) lies 0.70 eV above the valence-band top and 3.57 eV below the conduction-band bottom. (+2/+1) lies 0.79 eV above the valence-band top and 3.48 eV below the conduction-band bottom. (+1/0) lies 1.26 eV above the valence-band top and 3.01 eV below the conduction-band bottom. (0/−1) lies 1.53 eV above the valence-band top and 2.74 eV below the conduction-band bottom.", "Counting from the valence-band top, the study from r²SCAN's energies, in HSE06's gap of 3.3 eV, has (+2/+1) at 0.90 eV; (+1/0) at 1.19 eV; (0/−1) at 1.44 eV. That puts (+2/+1) 2.43 eV, (+1/0) 2.14 eV and (0/−1) 1.89 eV below HSE06's conduction-band bottom.", "At a charge of −1, it has 6 O at 2.02 Å, where Ti had 6 O at 1.95 Å. At a charge of 0, with one unpaired electron and 64% of the atoms' spin on one Rh, it has 6 O at 1.95 to 2.00 Å, where Ti had 6 O at 1.95 Å. At a charge of +1, with two unpaired electrons and 58% of the atoms' spin on one Rh, it has 6 O at 1.84 to 1.97 Å, where Ti had 6 O at 1.95 Å. At a charge of +2, with three unpaired electrons and 51% of the atoms' spin on one Rh, it has 6 O at 1.89 Å, where Ti had 6 O at 1.95 Å. At a charge of +3, with four unpaired electrons and 67% of the atoms' spin on one Rh and two O, it has 6 O at 1.83 to 1.94 Å, where Ti had 6 O at 1.95 Å.", "The defect's own relaxation in DD-RSH-CAM gained 2.15 eV at +3, 0.17 eV at +2, 0.18 eV at +1, 0.02 eV at 0 and 0.01 eV at −1.", "At a charge of 0 the defect can capture an electron from the conduction-band bottom, which frees 2.74 eV. The atoms then move, by 0.9 amu^½ Å in mass-weighted distance, and give 0.94 eV to phonons, so the emission peaks at 1.80 eV. Of that relaxation, 0.42 eV is the correction for the cell's size, mostly for the ions' polarisation beyond it. The motion and its forces are only those within the cell. By the forces that set off that motion, the phonons' mean energy is 90 meV, and so the Huang–Rhys factor is 10. That makes the band 0.69 eV wide at half its height in the cold, and 0.71 eV at 300 K. The two states' parabolas cross 0.86 eV up, which is the classical barrier to capture without light. Any error in DD-RSH-CAM's gap passes into these energies. Stiff modes rule the phonons' mean energy, so the Huang–Rhys factor is a lower bound. This isn't the light of a transition within Rh's own d or f shells, which wasn't calculated. This hybrid's light, as it's calculated here, wasn't checked against measurement.", "Where Rh has a partly filled d or f shell, its levels are less sure, since its starting structures and spins come from semilocal functionals, and a hybrid too can misplace such a shell.", "The charge +2 is stable by only 0.05 eV, which is within this method's error, so it may not be stable at all. In the study in r²SCAN, the last hole at a charge of +3 is bound hardly more deeply, if at all, than one that traps itself in the perfect crystal, which gains perhaps 0.15 eV with its self-interaction avoided. So it may belong or pass to the host, and that charge may not be stable.", "The search can miss holes that are trapped on separate anions, and the hybrid was given a further start for them only where its notes say so, on one choice of atoms. So a state with several holes may lie lower than any here, by some tenths of an eV or more, which would move or add levels on the valence band's side.", "No charge more positive than +3 was calculated, though it may reach one, so a level may be missing, and the formation energy too high."]}, "run_times": ["HSE06 single point, with a search for lower states, in our DFT code, 2 runs (60 atoms): 178 to 207 s each on 8 vCPUs (AMD EPYC, Intel Xeon).", "HSE06 relaxation, with a search for lower states, in our DFT code, 7 runs (60 atoms): 83 to 1,424 s each on 8 vCPUs (AMD EPYC, Intel Xeon).", "HSE06 band edges of the host in our DFT code (5 atoms): 6 s on 16 vCPUs (AMD EPYC).", "DD-RSH-CAM single point, with a search for lower states, in our DFT code, 2 runs (60 atoms): 152 to 386 s each on 8 vCPUs (AMD EPYC).", "DD-RSH-CAM relaxation, with a search for lower states, in our DFT code, 7 runs (60 atoms): 120 to 4,412 s each on 8 vCPUs (AMD EPYC, Intel Xeon).", "DD-RSH-CAM band edges of the host in our DFT code (5 atoms): 7 s on 16 vCPUs (AMD EPYC).", "HSE06 single point of a reference in our DFT code, 2 runs (1 to 2 atoms): 18 to 37 s each on 8 vCPUs (AMD EPYC).", "r²SCAN single point, with a search for lower states, in our DFT code, 5 runs (60 atoms): 43 to 130 s each on 8 vCPUs (AMD EPYC, Intel Xeon).", "r²SCAN single point of a reference in our DFT code, 2 runs (1 to 2 atoms): 3 to 6 s each on 8 vCPUs (AMD EPYC).", "G₀W₀ of the host in our DFT code (5 atoms): 16 s on 16 vCPUs (Intel Xeon).", "G₀W₀ of a doped supercell in our DFT code (60 atoms): 59 s on 16 vCPUs (Intel Xeon)."]}